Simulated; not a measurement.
{"formula": "CaIn3Sn2", "space_group": "Cmmm", "property": "relaxed structure and formation energy", "method": {"name": "r²SCAN", "program": "dft", "known_error": "On alloys and other crystals with few anions or none in our tests, it missed measured formation enthalpies by 0.05 eV per atom and volumes by 1.5% on average. Its competing phases and elements may have used any of our builds. Put on one zero, their energies agreed within 0.13 meV per atom in nine of ten, but about one magnetic run in fifty ended in another state."}, "notes": ["A learned potential took the relaxation's first steps, and DFT finished it. No distortion of lower symmetry was looked for, except any that an order of spins or orbitals brings, so the crystal may be unstable against one.", "The values with spin–orbit coupling rest on a further run, with no atom moved. All the others leave it out.", "The hull is built from a list of measured and predicted phases of these elements, in the same method. Most of those were relaxed by a learned potential and then loosely by DFT, which in a few left the potential's cell as it was.", "The states at the Fermi level are averaged over about 0.1 eV.", "A label such as In1 counts that element's sites, in the structure's order.", "The formation energy is relative to fcc Ca, tetragonal In and grey Sn.", "Our list of phases has no other structure of this formula, so none was compared.", "r²SCAN puts grey tin, the reference for Sn, about 0.1 eV per atom too far below white tin, the metal (against the real difference in Mehl et al., arXiv:2010.07168). So a metal's formation energy can be about 0.1 eV too high for each Sn atom, as our fit to measured intermetallics also finds, with a wide scatter. That changes its energy above the hull only where elemental Sn is a competing phase."], "values": {"formation_energy_eV_per_atom": -0.168, "energy_above_hull_meV_per_atom": 129, "cohesive_energy_eV_per_atom": 2.8, "band_gap_eV": 0.0, "states_at_fermi_level_per_eV_per_atom": 0.54, "unenhanced_sommerfeld_coefficient_mJ_per_K2_per_mol_of_atoms": 1.28, "density_g_per_cm3": 6.45, "volume_Å3_per_atom": 26.69, "magnetic_order": "none", "formation_energy_with_spin_orbit_eV_per_atom": -0.168, "band_gap_with_spin_orbit_eV": 0.0, "states_at_fermi_level_with_spin_orbit_per_eV_per_atom": 0.54, "dimensions_of_bonding": 3, "is_polar": false, "nearest_neighbours_Å": {"In–Sn": 3.22, "Ca–In": 3.33}, "neighbours": {"Ca": "8 In (4 at 3.33 and 4 at 3.36 Å) and 4 Sn at 3.43 Å [cuboctahedron]", "In1": "4 Sn at 3.25 Å, 4 Ca at 3.36 Å and 4 In at 3.52 Å", "In2": "6 Sn (2 at 3.22 and 4 at 3.36 Å), 4 In (2 at 3.33 and 2 at 3.52 Å) and 2 Ca at 3.33 Å", "Sn": "8 In (2 at 3.22, 2 at 3.25 and 4 at 3.36 Å), 2 Ca at 3.43 Å and 2 Sn at 3.50 Å [cuboctahedron]"}, "lowest_mixture_of_other_formulas": [{"formula": "CaIn2", "space_group": "P6_3/mmc", "share_of_atoms": 0.5, "formation_energy_eV_per_atom": -0.594, "structure_is_from": "the Materials Project"}, {"formula": "Sn", "share_of_atoms": 0.333}, {"formula": "In", "share_of_atoms": 0.167}], "energy_above_that_mixture_meV_per_atom": 129}, "structure": {"cell": {"a": 5.007, "b": 14.274, "c": 4.481}, "sites": [["Ca", "2a", 0, 0, 0], ["In", "2c", 0.5, 0, 0.5], ["In", "4j", 0, 0.173, 0.5], ["Sn", "4i", 0, 0.3355, 0]], "relaxed_in": "r²SCAN", "before_relaxation": {"source": "a calculated one from the Alexandria database", "space_group": "Cmmm", "cell": {"a": 4.989, "b": 14.384, "c": 4.557}, "sites": [["Ca", "2a", 0, 0, 0], ["In", "2c", 0.5, 0, 0.5], ["In", "4j", 0, 0.1715, 0.5], ["Sn", "4i", 0, 0.3344, 0]]}}, "notes_on_the_results": {"notes": ["No lower state came from starting with parallel or opposed spins."]}, "run_times": {"relaxation_and_ground_state": ["The learned potential PET-MAD, first guess at the structure, which DFT may not use (6 atoms): 14 s on 4 vCPUs (AMD EPYC).", "r²SCAN single point, 9 runs: from 6 s (6 atoms, 192 k-points, light settings) to 38 s (12 atoms, 96 k-points, spin-polarised, light settings) on 4 vCPUs, summing to 2.5 min.", "r²SCAN relaxation, 2 runs (6 atoms, 240 k-points): 31 s (9 steps) and 32 s (11 steps) on 4 vCPUs (AMD EPYC).", "r²SCAN relaxation (6 atoms, 576 k-points, 10 steps): 17 s on 16 vCPUs (AMD EPYC).", "r²SCAN single point with band energies (6 atoms, 270 k-points, bands at 262 k-points): 6 s on 16 vCPUs (AMD EPYC).", "r²SCAN single point with density of states (6 atoms, 140 k-points, 1,120-point k-mesh for the density of states): 32 s on 4 vCPUs (Intel Xeon).", "r²SCAN+SOC single point with density of states (6 atoms, 140 k-points, 1,120-point k-mesh for the density of states): 18 s on 16 vCPUs (AMD EPYC).", "Together these used 28 vCPU-minutes."]}}